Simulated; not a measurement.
{"formula": "Na3CrO4", "space_group": "P2_1", "property": "magnetic ordering temperature, exchange couplings and magnons", "method": {"name": "r²SCAN+U (U = 1 eV on Cr) fit to collinear orders' energies, with a classical Monte Carlo", "program": "The DFT code and UppASD 6.0.2", "known_error": "On oxides and fluorides with a U it was mostly too low, and came within a quarter of the measured ordering temperature for 7 of 9 in our first test but only 1 of 11 in a second, where it gave 0.1 to 2 times the measured one, and it was far too high for a ferromagnetic iodide."}, "notes": ["These values belong to the calculated collinear order, which may well not be the real one, and another order would have others.", "The couplings are from the energies of collinear orders, with the relaxed crystal held. 17 runs were made, in cells of up to 32 atoms. The k-meshes have 36 to 72 points.", "The Curie–Weiss temperature is much rougher than an ordering temperature, and can have the wrong sign where couplings compete.", "A coupling's neighbours are the number of such pairs that an atom of its first site has, on average.", "With the same couplings, quantum spins S would have mean-field and Curie–Weiss temperatures (S + 1)/S times as large as these classical ones.", "With a U the couplings and magnons may still be too strong. Classical spins order too low, which can hide that in the temperature.", "The remaining notes are on the crystal's structure and ground state.", "r²SCAN+U can choose the wrong magnetic order, or give one to a crystal that really has none.", "With a U, an order of the d orbitals can distort a crystal far more than it really does."], "caution": "The crystal's structure or ground state is in some doubt; see the notes after the results.", "values": {"curie_temperature_K": 4.4, "mean_field_temperature_K": 6.3, "curie_weiss_temperature_K": 6.3, "model_keeps_the_order": true, "magnon_bandwidth_meV": 7.0, "spin_wave_stiffness_meV_Å2": 12, "exchange_stiffness_pJ_per_m": 0.04, "mean_spins_with_what_they_induce_μB": {"Cr": 1.0}, "chief_couplings": [{"pair": "Cr–Cr", "distance_Å": 4.95, "neighbours": 2, "J_meV": 0.16}, {"pair": "Cr–Cr", "distance_Å": 4.95, "neighbours": 2, "J_meV": 0.09}, {"pair": "Cr–Cr", "distance_Å": 5.48, "neighbours": 2, "J_meV": -0.14}, {"pair": "Cr–Cr", "distance_Å": 5.93, "neighbours": 2, "J_meV": 0.34}, {"pair": "Cr–Cr", "distance_Å": 5.93, "neighbours": 2, "J_meV": 0.3}, {"pair": "Cr–Cr", "distance_Å": 6.04, "neighbours": 2, "J_meV": 0.05}, {"pair": "Cr–Cr", "distance_Å": 7.05, "neighbours": 2, "J_meV": 0.02}]}, "structure": {"cell": {"a": 6.038, "b": 5.484, "c": 7.052, "beta": 90.12}, "sites": [["Na", "2a", 0.1493, 0, 0.2502], ["Na", "2a", 0.3256, 0.4939, 0.4918], ["Na", "2a", 0.3288, 0.4976, 0.0053], ["Cr", "2a", 0.1772, 0.9843, 0.7498], ["O", "2a", 0.0915, 0.5806, 0.2474], ["O", "2a", 0.1901, 0.6754, 0.7474], ["O", "2a", 0.3035, 0.084, 0.9526], ["O", "2a", 0.3071, 0.0806, 0.5484]], "relaxed_in": "r²SCAN+U (U = 1 eV on Cr)", "starting_structure": "a calculated one from the Alexandria database"}, "ground_state": {"method": "r²SCAN+U", "program": "dft", "energy_above_hull_meV_per_atom": 0, "magnetic_order": "ferromagnetic", "kind_of_order_is_decided_in_this_method": false}, "notes_on_the_results": {"notes": ["They are fitted to E = −Σ J e·e over pairs of unit vectors, so a positive J favours parallel spins. There are 7 couplings, out to 7.1 Å, which take in those of longer bonds. The fit misses the energies by 0.00 meV per spin, where those energies span 1.8 meV per spin.", "All of one atom's couplings add up to: Cr +1.62 meV.", "In the model this order is stable against every small turn, so no spiral, canting or other order lies lower.", "The magnons are from linear spin-wave theory without anisotropy. Their stiffness is the geometric mean of three principal values that run from 4.8 to 25 meV Å².", "The remaining notes are on the crystal's structure and ground state.", "The crystal's structure is within 0.1 Å of space group Pmn2_1.", "The crystal's relaxation began in space group Pmn2_1 with 16 atoms in the primitive cell, and didn't keep that symmetry.", "The magnetic order is undecided, since the lowest states are too close to rank with confidence.", "In our tests on oxides of tetravalent or pentavalent Cr, so narrow a gap in r²SCAN with a U was typically a quarter of HSE06's. So it may be several times too narrow, though the only one that we could set against measurement was too wide."]}, "run_times": {"this_property": ["r²SCAN+U single point, 16 runs (spin-polarised): from 10 s (32 atoms, 36 k-points) to 54 s (16 atoms, 72 k-points) on 16 vCPUs, summing to 8.0 min.", "r²SCAN+U single point (16 atoms, 72 k-points, spin-polarised): 58 s on 4 vCPUs (Intel Xeon).", "UppASD, classical Heisenberg Monte Carlo temperature scan with the model's ground state and spin waves (2 spins and 14 couplings per cell, supercells of some thousands of spins): 13 s on 16 vCPUs (Intel Xeon).", "Together these used 2.3 vCPU-hours."]}}